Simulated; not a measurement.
{"formula": "Ga7AlAs8", "space_group": "F-43m", "property": "point defect", "of": {"defect": "Ga on Al's site"}, "method": {"name": "HSE06 supercell at one k-point, with the atoms relaxed from where r²SCAN left them after a search in PBEsol, and corrected for its size, with r²SCAN's changes of energy in a larger supercell of 128 atoms", "program": "VASP 6.6.1, with our DFT code for the band gap and the permittivities, and pydefect 0.10.1 for the correction", "known_error": "This sort of defect wasn't checked systematically, but donors' levels deeper than 0.1 eV were 0.3 eV from measured ones on average, and anion vacancies' 0.5 eV; those tests had no larger supercell and no relaxation in the hybrid."}, "notes": ["Charges from +2 to −2 were calculated, in a supercell of 64 atoms whose images lie 11.3 Å apart. There, at one mean-value k-point, away from Γ, VASP relaxed twelve defect structures with PBEsol, and then, with r²SCAN, the best at each charge that the defect held. A relaxation stops, often at its first step in the second functional, once it is predicted to gain under 4 meV more in the first or 8 meV in the second, and that gain is counted. One that runs out of steps may have up to 50 meV left. The size correction (after Kumagai and Oba) uses a static permittivity of 13.1.", "An electron that might trap itself beside it wasn't sought. Only the nearest neighbours are listed, so longer bonds may be left out."], "values": {"host_band_gap_eV": 1.46, "stable_charges": [0], "transition_levels": []}, "structure": {"cell": {"a": 11.337}, "sites": [["Ga", "4a", 0, 0, 0], ["Ga", "24g", 0.0002, 0.25, 0.25], ["Al", "4b", 0.5, 0.5, 0.5], ["As", "16e", 0.3751, 0.3751, 0.3751], ["As", "16e", 0.875, 0.875, 0.875]], "relaxed_in": "r²SCAN", "starting_structure": "an ordered model of a disordered alloy, made by putting other elements into a structure from the Materials Project or the Crystallography Open Database and relaxing it with the learned potential PET-OMat"}, "ground_state": {"method": "r²SCAN", "program": "our DFT code", "energy_above_hull_meV_per_atom": 1, "magnetic_order": "none"}, "notes_on_the_results": {"notes": ["VASP then relaxed the perfect cell and one of the defect's structures in HSE06, on the same lattice. The perfect cell's atoms hardly moved. The valence-band top is the perfect cell's highest level, moved by r²SCAN's step from its k-point to the true top, and the gap of 1.5 eV is HSE06's by our DFT code.", "With r²SCAN, VASP also relaxed the states that are stable or nearly so in a larger supercell, of 128 atoms whose images lie 16.0 Å apart, and corrected them likewise. That changed their energies by 0.00 eV at 0. HSE06 wasn't run in that cell, and its energies at those charges are given the same changes.", "The defect is neutral at every Fermi level, with no level found in the gap. No positive state was found to be stable in the gap. No negative state was found to be stable in the gap.", "Counting from the valence-band top, the study from r²SCAN's energies, in the same gap, has no level in the gap.", "At a charge of 0, it has 4 As at 2.45 Å, where Al had 4 As at 2.45 Å.", "The defect's own relaxation in HSE06 gained 0.00 eV at 0.", "The remaining notes are on the crystal's structure and ground state.", "At its size, the gap in r²SCAN is typically 20 to 40% too narrow, by our tests, and can be under half the real one."]}, "run_times": {"this_property": ["Our DFT code, r²SCAN single point (16 atoms, 3×3×3 k-mesh): 10 s on 4 vCPUs (AMD EPYC).", "Our DFT code, HSE06 single point (16 atoms, 4×4×4 k-mesh): 46 s on 16 vCPUs (AMD EPYC).", "Our DFT code, r²SCAN single point with band energies (16 atoms, 4×4×4 k-mesh, bands at 4 k-points): 15 s on 4 vCPUs (AMD EPYC).", "Our DFT code, r²SCAN DFPT Γ-point phonons, permittivity and Born charges with their ground state (16 atoms, 4×4×4 k-mesh, 7×7×7 k-mesh for the density and further k-points of its own for the field's response): 89 s on 16 vCPUs (AMD EPYC).", "pydefect, finite-size charge corrections, 11 runs: 2 to 4 s each on 4 vCPUs, summing to 29 s.", "Its runs, timed or not, include those on the perfect crystal, and the semilocal search for the defect's structures."]}}